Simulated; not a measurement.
{"material": "amorphous Zn₀.₆Zr₀.₄O₁.₄ on 4H-SiC", "family": "amorphous insulators on GaN and silicon carbide", "design": {"channel": "4H-SiC", "host": "Zn", "guest": "Zr", "share": 0.4, "nitrogen": 0}, "what": "one periodic stack of amorphous Zn₀.₆Zr₀.₄O₁.₄ and 4H-SiC(0001), with two interfaces", "formula": "Zn27Zr18C120H24O75Si120", "method": "Quenched from the melt with the learned potential PET-MAD, and partly relaxed in r²SCAN with the channel's inner planes held. The barriers use this stack's line-up, HSE06 edges for the channel, and dielectric-dependent PBE0 edges for the vibrating glass. The channel is two mirrored halves, whose backs are capped with hydrogen and face each other across a gap.", "check_against_measurements": {"summary": "Barriers for holes were compared with 18 photoemission values from three groups, mostly of simple oxides on GaN. A change of insulator within one group's values was 0.63 eV off, against 1.03 eV for predicting no change, but among the metal oxides alone it was hardly better than predicting no change. Barriers for electrons failed the same check (1.6 eV off, no better than no change), and oxynitrides, the interface's own dipole and the other properties are unchecked.", "properties": {"barrier for holes": {"bar": "missed, with an error in a change of 0.63 eV, where 0.5 was allowed and predicting no change gives 1.03", "least_change_taken_as_resolved": "0.65 eV"}}, "failed": {"barrier for electrons": "an error in a change of 1.63 eV, against a bar of 0.50 and 1.60 for predicting no change"}}, "known_limit": "Against 12 measured cases on GaN and SiC, ten of this method's conduction edges were within about 0.8 eV, as often high as low. MgO's was about 3 eV too low, and that of an oxide of Al and Ti 1.5 eV too high. So a change in the barrier for electrons between insulators was no better than predicting none.", "caveats": ["By our own rule, a cell is partly crystallised if its cations' strongest Bragg peak is over half a perfect crystal's. Glassy ones have 0.15 to 0.4 of it, and some lie between.", "The hybrid's gaps of these glasses can miss those of real films by about 2 eV either way. Silica's is 9.9 eV against a measured 8.9 (Afanas'ev and Stesmans, 2000), and MgO's barriers on GaN are 2.3 eV for holes and 0.1 for electrons, against a measured 1.2 and 2.8 (Supardan and colleagues, 2019)."], "quench_ps": 14.1, "partly_crystallised": false, "strongest_bragg_peak_of_the_cations": 0.332, "barriers_ev": {"electrons": -0.27, "holes": 1.717}, "r2scan_gap_at_one_k_point_ev": 2.024, "largest_force_left_ev_angstrom": 0.09, "structure_from_learned_potential": {"lattice_angstrom": [[9.228, 5.328, 0.0], [-9.228, 5.328, 0.0], [0.0, 0.0, 46.502]], "sites_fractional": [["Si", 0.9979, 0.5008, 0.5899], ["Si", 0.1657, 0.8335, 0.5895], ["Si", 0.9953, 0.9961, 0.5898], ["Si", 0.1627, 0.3289, 0.5901], ["Si", 0.3332, 0.6669, 0.5899], ["Si", 0.331, 0.1654, 0.5898], ["Si", 0.4981, 0.4994, 0.5892], ["Si", 0.6679, 0.8344, 0.5892], ["Si", 0.4972, 0.0035, 0.5904], ["Si", 0.663, 0.333, 0.5902], ["Si", 0.8324, 0.6687, 0.5903], ["Si", 0.8316, 0.1674, 0.5894], ["C", 0.166, 0.6659, 0.5764], ["C", 0.3315, 1.0, 0.5758], ["C", 0.1632, 0.1636, 0.5764], ["C", 0.3303, 0.4983, 0.5764], ["C", 0.4996, 0.8356, 0.5768], ["C", 0.4982, 0.3328, 0.576], ["C", 0.666, 0.6666, 0.5761], ["C", 0.8323, 0.001, 0.5757], ["C", 0.6645, 0.1678, 0.5763], ["C", 0.8307, 0.5004, 0.5767], ["C", 0.9979, 0.8319, 0.5759], ["C", 0.9992, 0.3344, 0.5763], ["Si", 0.1665, 0.6663, 0.5355], ["Si", 0.3331, 1.0, 0.5354], ["Si", 0.1659, 0.166, 0.5356], ["Si", 0.3325, 0.4996, 0.5355], ["Si", 0.4999, 0.834, 0.5357], ["Si", 0.4998, 0.3331, 0.5354], ["Si", 0.6668, 0.6666, 0.5354], ["Si", 0.8332, 0.0003, 0.5353], ["Si", 0.666, 0.1669, 0.5355], ["Si", 0.8327, 0.5001, 0.5356], ["Si", 0.9994, 0.833, 0.5354], ["Si", 0.0001, 0.3338, 0.5355], ["C", 0.1667, 0.5, 0.5217], ["C", 0.3333, 0.8333, 0.5217], ["C", 0.1667, 1.0, 0.5217], ["C", 0.3333, 0.3333, 0.5217], ["C", 0.5, 0.6667, 0.5217], ["C", 0.5, 0.1667, 0.5217], ["C", 0.6667, 0.5, 0.5217], ["C", 0.8333, 0.8333, 0.5217], ["C", 0.6667, 1.0, 0.5217], ["C", 0.8333, 0.3333, 0.5217], ["C", 0.0, 0.6667, 0.5217], ["C", 0.0, 0.1667, 0.5217], ["Si", 0.1667, 0.5, 0.481], ["Si", 0.3333, 0.8333, 0.481], ["Si", 0.1667, 1.0, 0.481], ["Si", 0.3333, 0.3333, 0.481], ["Si", 0.5, 0.6667, 0.481], ["Si", 0.5, 0.1667, 0.481], ["Si", 0.6667, 0.5, 0.481], ["Si", 0.8333, 0.8333, 0.481], ["Si", 0.6667, 1.0, 0.481], ["Si", 0.8333, 0.3333, 0.481], ["Si", 0.0, 0.6667, 0.481], ["Si", 0.0, 0.1667, 0.481], ["C", 0.1667, 0.6667, 0.4675], ["C", 0.3333, 0.0, 0.4675], ["C", 0.1667, 0.1667, 0.4675], ["C", 0.3333, 0.5, 0.4675], ["C", 0.5, 0.8333, 0.4675], ["C", 0.5, 0.3333, 0.4675], ["C", 0.6667, 0.6667, 0.4675], ["C", 0.8333, 0.0, 0.4675], ["C", 0.6667, 0.1667, 0.4675], ["C", 0.8333, 0.5, 0.4675], ["C", 0.0, 0.8333, 0.4675], ["C", 0.0, 0.3333, 0.4675], ["Si", 0.1667, 0.6667, 0.4269], ["Si", 0.3333, 0.0, 0.4269], ["Si", 0.1667, 0.1667, 0.4269], ["Si", 0.3333, 0.5, 0.4269], ["Si", 0.5, 0.8333, 0.4269], ["Si", 0.5, 0.3333, 0.4269], ["Si", 0.6667, 0.6667, 0.4269], ["Si", 0.8333, 0.0, 0.4269], ["Si", 0.6667, 0.1667, 0.4269], ["Si", 0.8333, 0.5, 0.4269], ["Si", 0.0, 0.8333, 0.4269], ["Si", 0.0, 0.3333, 0.4269], ["C", 1.0, 0.5, 0.4135], ["C", 0.1667, 0.8333, 0.4135], ["C", 0.0, 0.0, 0.4135], ["C", 0.1667, 0.3333, 0.4135], ["C", 0.3333, 0.6667, 0.4135], ["C", 0.3333, 0.1667, 0.4135], ["C", 0.5, 0.5, 0.4135], ["C", 0.6667, 0.8333, 0.4135], ["C", 0.5, 1.0, 0.4135], ["C", 0.6667, 0.3333, 0.4135], ["C", 0.8333, 0.6667, 0.4135], ["C", 0.8333, 0.1667, 0.4135], ["Si", 1.0, 0.5, 0.3727], ["Si", 0.1667, 0.8333, 0.3727], ["Si", 0.0, 0.0, 0.3727], ["Si", 0.1667, 0.3333, 0.3727], ["Si", 0.3333, 0.6667, 0.3727], ["Si", 0.3333, 0.1667, 0.3727], ["Si", 0.5, 0.5, 0.3727], ["Si", 0.6667, 0.8333, 0.3727], ["Si", 0.5, 1.0, 0.3727], ["Si", 0.6667, 0.3333, 0.3727], ["Si", 0.8333, 0.6667, 0.3727], ["Si", 0.8333, 0.1667, 0.3727], ["C", 0.1667, 0.6667, 0.3592], ["C", 0.3333, 0.0, 0.3592], ["C", 0.1667, 0.1667, 0.3592], ["C", 0.3333, 0.5, 0.3592], ["C", 0.5, 0.8333, 0.3592], ["C", 0.5, 0.3333, 0.3592], ["C", 0.6667, 0.6667, 0.3592], ["C", 0.8333, 0.0, 0.3592], ["C", 0.6667, 0.1667, 0.3592], ["C", 0.8333, 0.5, 0.3592], ["C", 0.0, 0.8333, 0.3592], ["C", 0.0, 0.3333, 0.3592], ["H", 0.1667, 0.6667, 0.3362], ["H", 0.3333, 0.0, 0.3362], ["H", 0.1667, 0.1667, 0.3362], ["H", 0.3333, 0.5, 0.3362], ["H", 0.5, 0.8333, 0.3362], ["H", 0.5, 0.3333, 0.3362], ["H", 0.6667, 0.6667, 0.3362], ["H", 0.8333, 0.0, 0.3362], ["H", 0.6667, 0.1667, 0.3362], ["H", 0.8333, 0.5, 0.3362], ["H", 0.0, 0.8333, 0.3362], ["H", 0.0, 0.3333, 0.3362], ["Si", 0.0025, 0.5041, 0.0013], ["Si", 0.1657, 0.8334, 0.9992], ["Si", 0.0033, 0.007, 0.9994], ["Si", 0.172, 0.3392, 0.0015], ["Si", 0.3333, 0.6718, 0.0008], ["Si", 0.336, 0.1697, 0.9989], ["Si", 0.4985, 0.5059, 0.9986], ["Si", 0.6695, 0.8395, 0.0005], ["Si", 0.5045, 0.0034, 0.9987], ["Si", 0.6693, 0.338, 0.9987], ["Si", 0.8326, 0.6677, 0.0006], ["Si", 0.8382, 0.1726, 0.0018], ["C", 0.1673, 0.6711, 0.0142], ["C", 0.3349, 0.0011, 0.0119], ["C", 0.1702, 0.1698, 0.0135], ["C", 0.3361, 0.5058, 0.014], ["C", 0.5021, 0.8377, 0.0135], ["C", 0.5007, 0.338, 0.012], ["C", 0.6669, 0.6696, 0.0128], ["C", 0.8367, 0.0039, 0.014], ["C", 0.668, 0.1701, 0.013], ["C", 0.8342, 0.5028, 0.0138], ["C", 0.0005, 0.8369, 0.0125], ["C", 0.0042, 0.3384, 0.0143], ["Si", 0.1668, 0.6678, 0.0545], ["Si", 0.3337, 1.0, 0.0535], ["Si", 0.1674, 0.167, 0.0541], ["Si", 0.3342, 0.501, 0.0544], ["Si", 0.5004, 0.8344, 0.0541], ["Si", 0.4999, 0.3342, 0.0534], ["Si", 0.6663, 0.6667, 0.0539], ["Si", 0.834, 0.0004, 0.0544], ["Si", 0.6663, 0.167, 0.0539], ["Si", 0.8331, 0.5002, 0.0542], ["Si", 0.0002, 0.834, 0.0538], ["Si", 0.0008, 0.3343, 0.0546], ["C", 0.1667, 0.5, 0.0676], ["C", 0.3333, 0.8333, 0.0676], ["C", 0.1667, 1.0, 0.0676], ["C", 0.3333, 0.3333, 0.0676], ["C", 0.5, 0.6667, 0.0676], ["C", 0.5, 0.1667, 0.0676], ["C", 0.6667, 0.5, 0.0676], ["C", 0.8333, 0.8333, 0.0676], ["C", 0.6667, 1.0, 0.0676], ["C", 0.8333, 0.3333, 0.0676], ["C", 0.0, 0.6667, 0.0676], ["C", 0.0, 0.1667, 0.0676], ["Si", 0.1667, 0.5, 0.1083], ["Si", 0.3333, 0.8333, 0.1083], ["Si", 0.1667, 1.0, 0.1083], ["Si", 0.3333, 0.3333, 0.1083], ["Si", 0.5, 0.6667, 0.1083], ["Si", 0.5, 0.1667, 0.1083], ["Si", 0.6667, 0.5, 0.1083], ["Si", 0.8333, 0.8333, 0.1083], ["Si", 0.6667, 1.0, 0.1083], ["Si", 0.8333, 0.3333, 0.1083], ["Si", 0.0, 0.6667, 0.1083], ["Si", 0.0, 0.1667, 0.1083], ["C", 0.1667, 0.6667, 0.1219], ["C", 0.3333, 0.0, 0.1219], ["C", 0.1667, 0.1667, 0.1219], ["C", 0.3333, 0.5, 0.1219], ["C", 0.5, 0.8333, 0.1219], ["C", 0.5, 0.3333, 0.1219], ["C", 0.6667, 0.6667, 0.1219], ["C", 0.8333, 0.0, 0.1219], ["C", 0.6667, 0.1667, 0.1219], ["C", 0.8333, 0.5, 0.1219], ["C", 0.0, 0.8333, 0.1219], ["C", 0.0, 0.3333, 0.1219], ["Si", 0.1667, 0.6667, 0.1624], ["Si", 0.3333, 0.0, 0.1624], ["Si", 0.1667, 0.1667, 0.1624], ["Si", 0.3333, 0.5, 0.1624], ["Si", 0.5, 0.8333, 0.1624], ["Si", 0.5, 0.3333, 0.1624], ["Si", 0.6667, 0.6667, 0.1624], ["Si", 0.8333, 0.0, 0.1624], ["Si", 0.6667, 0.1667, 0.1624], ["Si", 0.8333, 0.5, 0.1624], ["Si", 0.0, 0.8333, 0.1624], ["Si", 0.0, 0.3333, 0.1624], ["C", 1.0, 0.5, 0.1759], ["C", 0.1667, 0.8333, 0.1759], ["C", 0.0, 0.0, 0.1759], ["C", 0.1667, 0.3333, 0.1759], ["C", 0.3333, 0.6667, 0.1759], ["C", 0.3333, 0.1667, 0.1759], ["C", 0.5, 0.5, 0.1759], ["C", 0.6667, 0.8333, 0.1759], ["C", 0.5, 1.0, 0.1759], ["C", 0.6667, 0.3333, 0.1759], ["C", 0.8333, 0.6667, 0.1759], ["C", 0.8333, 0.1667, 0.1759], ["Si", 1.0, 0.5, 0.2166], ["Si", 0.1667, 0.8333, 0.2166], ["Si", 0.0, 0.0, 0.2166], ["Si", 0.1667, 0.3333, 0.2166], ["Si", 0.3333, 0.6667, 0.2166], ["Si", 0.3333, 0.1667, 0.2166], ["Si", 0.5, 0.5, 0.2166], ["Si", 0.6667, 0.8333, 0.2166], ["Si", 0.5, 1.0, 0.2166], ["Si", 0.6667, 0.3333, 0.2166], ["Si", 0.8333, 0.6667, 0.2166], ["Si", 0.8333, 0.1667, 0.2166], ["C", 0.1667, 0.6667, 0.2301], ["C", 0.3333, 0.0, 0.2301], ["C", 0.1667, 0.1667, 0.2301], ["C", 0.3333, 0.5, 0.2301], ["C", 0.5, 0.8333, 0.2301], ["C", 0.5, 0.3333, 0.2301], ["C", 0.6667, 0.6667, 0.2301], ["C", 0.8333, 0.0, 0.2301], ["C", 0.6667, 0.1667, 0.2301], ["C", 0.8333, 0.5, 0.2301], ["C", 0.0, 0.8333, 0.2301], ["C", 0.0, 0.3333, 0.2301], ["H", 0.1667, 0.6667, 0.2532], ["H", 0.3333, 0.0, 0.2532], ["H", 0.1667, 0.1667, 0.2532], ["H", 0.3333, 0.5, 0.2532], ["H", 0.5, 0.8333, 0.2532], ["H", 0.5, 0.3333, 0.2532], ["H", 0.6667, 0.6667, 0.2532], ["H", 0.8333, 0.0, 0.2532], ["H", 0.6667, 0.1667, 0.2532], ["H", 0.8333, 0.5, 0.2532], ["H", 0.0, 0.8333, 0.2532], ["H", 0.0, 0.3333, 0.2532], ["O", 0.8334, 0.1801, 0.6242], ["Zr", 0.6813, 0.9906, 0.7652], ["O", 0.6027, 0.8608, 0.6781], ["Zn", 0.505, 0.8471, 0.642], ["O", 0.7092, 0.7441, 0.9063], ["O", 0.3844, 0.4678, 0.8993], ["Zr", 0.8166, 0.8519, 0.6585], ["Zn", 0.007, 0.4249, 0.8859], ["O", 0.9879, 0.8267, 0.6762], ["Zn", 0.3265, 0.4908, 0.6424], ["Zr", 0.7026, 0.4988, 0.7077], ["O", 0.6758, 0.8476, 0.9653], ["Zn", 0.6689, 0.6855, 0.9447], ["Zn", 0.2352, 0.2999, 0.8789], ["O", 0.324, 0.6739, 0.966], ["O", 0.7839, 0.1357, 0.8388], ["O", 0.0149, 0.8173, 0.914], ["Zn", 0.3779, 0.8595, 0.9343], ["Zr", 0.1586, 0.5094, 0.7037], ["Zn", 0.0992, 0.0242, 0.8362], ["O", 0.3337, 0.1637, 0.6247], ["O", 0.323, 0.471, 0.6836], ["O", 0.504, 0.0691, 0.8489], ["Zn", 0.4032, 0.5515, 0.7541], ["O", 0.1319, 0.1652, 0.8045], ["Zn", 0.5182, 0.6678, 0.8861], ["O", 0.181, 0.3456, 0.9663], ["O", 0.4955, 0.4407, 0.7362], ["O", 0.6751, 0.8361, 0.6245], ["Zr", 0.9652, 0.6312, 0.9388], ["O", 0.6609, 0.184, 0.6752], ["Zr", 0.0643, 0.1773, 0.7621], ["O", 0.8268, 0.1058, 0.9132], ["Zn", 0.3418, 0.2989, 0.8138], ["O", 0.8278, 0.6624, 0.9643], ["O", 0.8326, 0.6746, 0.6265], ["O", 0.7484, 0.6101, 0.8601], ["O", 0.8684, 0.1796, 0.7402], ["O", 0.0139, 0.8036, 0.8411], ["O", 0.1889, 0.3654, 0.7337], ["O", 0.9201, 0.5537, 0.7856], ["O", 0.6701, 0.6484, 0.6808], ["O", 0.2383, 0.1414, 0.6786], ["O", 0.7104, 0.1874, 0.7844], ["O", 0.0206, 0.3256, 0.7858], ["Zr", 0.8653, 0.6203, 0.8222], ["Zr", 0.8835, 0.3686, 0.7621], ["Zn", 0.5627, 0.0031, 0.6954], ["O", 0.5978, 0.7537, 0.7623], ["Zr", 0.1763, 0.0074, 0.9341], ["O", 0.8528, 0.1749, 0.967], ["Zr", 0.029, 0.6894, 0.6543], ["O", 0.0045, 0.5163, 0.9663], ["Zn", 0.6536, 0.5075, 0.6464], ["O", 0.3357, 0.1596, 0.9633], ["O", 0.5158, 0.0053, 0.9627], ["O", 0.659, 0.3329, 0.6263], ["O", 0.9083, 0.5143, 0.9024], ["O", 0.7441, 0.6867, 0.8018], ["O", 0.3443, 0.668, 0.6254], ["O", 0.3355, 1.0, 0.9137], ["Zn", 0.6895, 0.0144, 0.9444], ["Zn", 0.9969, 0.254, 0.8235], ["O", 0.1997, 0.137, 0.7382], ["O", 0.9814, 0.9843, 0.6249], ["Zn", 0.5845, 0.9433, 0.8435], ["O", 0.9189, 0.0422, 0.6769], ["O", 0.5173, 0.2931, 0.8029], ["O", 0.4963, 0.4987, 0.6244], ["O", 0.9352, 0.9857, 0.8625], ["Zn", 0.7936, 0.7756, 0.7603], ["O", 0.7931, 0.4114, 0.8408], ["Zr", 0.4502, 0.1517, 0.6585], ["O", 0.1595, 0.8247, 0.6242], ["Zr", 0.5614, 0.6984, 0.8067], ["O", 0.8307, 0.5034, 0.6743], ["O", 0.1416, 0.1515, 0.9131], ["O", 0.4917, 0.5241, 0.9629], ["Zr", 0.0127, 0.2049, 0.9371], ["O", 0.2857, 0.1868, 0.8533], ["O", 0.7088, 0.3645, 0.7391], ["Zn", 0.1099, 0.1458, 0.6493], ["O", 0.371, 0.9879, 0.6859], ["O", 0.1621, 0.6638, 0.6797], ["O", 0.4923, 0.009, 0.6259], ["O", 0.5414, 0.9736, 0.7362], ["O", 0.0193, 0.0268, 0.9638], ["Zn", 0.5615, 0.3505, 0.7647], ["O", 0.1634, 0.3211, 0.6256], ["Zn", 0.0084, 0.682, 0.7464], ["Zr", 0.8798, 0.7978, 0.8798], ["O", 0.4024, 0.7199, 0.9136], ["O", 0.9847, 0.5028, 0.6255], ["O", 0.8286, 0.6672, 0.7339], ["Zr", 0.6494, 0.2219, 0.8229], ["O", 0.0254, 0.5136, 0.7339], ["Zn", 0.894, 0.1614, 0.7013], ["O", 0.5695, 0.8981, 0.802], ["O", 0.3594, 0.6617, 0.7249], ["O", 0.1759, 0.8503, 0.7356], ["O", 0.0621, 0.3139, 0.8631], ["O", 0.5551, 0.7521, 0.849], ["Zn", 0.3379, 0.832, 0.7311], ["O", 0.6757, 0.3456, 0.9642], ["O", 0.3976, 0.5019, 0.7971], ["O", 0.151, 0.8244, 0.9629], ["O", 0.8781, 0.9801, 0.768], ["O", 0.515, 0.3397, 0.6839], ["O", 0.9902, 0.343, 0.6808], ["Zn", 0.5234, 0.2423, 0.9382], ["Zr", 0.318, 0.2997, 0.7093], ["Zn", 0.8687, 0.1155, 0.8734], ["O", 0.1067, 0.408, 0.9199], ["Zn", 0.7143, 0.4352, 0.8803], ["O", 0.5562, 0.2862, 0.8991], ["Zr", 0.8337, 0.3208, 0.6525], ["Zn", 0.5023, 0.6704, 0.695], ["Zr", 0.3173, 0.5253, 0.9349], ["Zn", 0.4071, 0.1281, 0.8767], ["Zn", 0.1682, 0.9516, 0.7013]]}, "structure_after_r2scan": {"lattice_angstrom": [[9.228, 5.328, 0.0], [-9.228, 5.328, 0.0], [0.0, 0.0, 46.502]], "sites_fractional": [["Si", 0.998, 0.4981, 0.5895], ["Si", 0.1654, 0.831, 0.5894], ["Si", 0.9948, 0.9939, 0.5895], ["Si", 0.1636, 0.3267, 0.5896], ["Si", 0.3328, 0.6642, 0.5897], ["Si", 0.3326, 0.1632, 0.5893], ["Si", 0.4986, 0.4975, 0.5891], ["Si", 0.6679, 0.8319, 0.5887], ["Si", 0.4978, 0.0004, 0.5898], ["Si", 0.664, 0.3302, 0.5899], ["Si", 0.8325, 0.6659, 0.5901], ["Si", 0.8318, 0.1647, 0.5889], ["C", 0.1659, 0.664, 0.5763], ["C", 0.3317, 0.9975, 0.5758], ["C", 0.164, 0.1614, 0.5763], ["C", 0.3308, 0.4965, 0.5762], ["C", 0.4994, 0.8328, 0.5766], ["C", 0.4989, 0.331, 0.576], ["C", 0.666, 0.6643, 0.5759], ["C", 0.8324, 0.9989, 0.5755], ["C", 0.6649, 0.1653, 0.576], ["C", 0.8311, 0.4982, 0.5766], ["C", 0.9982, 0.8302, 0.5759], ["C", 0.9996, 0.3322, 0.5762], ["Si", 0.1665, 0.6659, 0.5355], ["Si", 0.333, 0.9995, 0.5353], ["Si", 0.166, 0.1654, 0.5355], ["Si", 0.3326, 0.4993, 0.5354], ["Si", 0.4998, 0.8335, 0.5355], ["Si", 0.5, 0.3328, 0.5354], ["Si", 0.6668, 0.6661, 0.5353], ["Si", 0.8333, 0.9999, 0.5351], ["Si", 0.6661, 0.1664, 0.5354], ["Si", 0.8327, 0.4997, 0.5356], ["Si", 0.9994, 0.8326, 0.5354], ["Si", 0.0002, 0.3334, 0.5354], ["C", 0.1667, 0.5, 0.5217], ["C", 0.3333, 0.8333, 0.5217], ["C", 0.1667, 1.0, 0.5217], ["C", 0.3333, 0.3333, 0.5217], ["C", 0.5, 0.6667, 0.5217], ["C", 0.5, 0.1667, 0.5217], ["C", 0.6667, 0.5, 0.5217], ["C", 0.8333, 0.8333, 0.5217], ["C", 0.6667, 1.0, 0.5217], ["C", 0.8333, 0.3333, 0.5217], ["C", 0.0, 0.6667, 0.5217], ["C", 0.0, 0.1667, 0.5217], ["Si", 0.1667, 0.5, 0.481], ["Si", 0.3333, 0.8333, 0.481], ["Si", 0.1667, 1.0, 0.481], ["Si", 0.3333, 0.3333, 0.481], ["Si", 0.5, 0.6667, 0.481], ["Si", 0.5, 0.1667, 0.481], ["Si", 0.6667, 0.5, 0.481], ["Si", 0.8333, 0.8333, 0.481], ["Si", 0.6667, 1.0, 0.481], ["Si", 0.8333, 0.3333, 0.481], ["Si", 0.0, 0.6667, 0.481], ["Si", 0.0, 0.1667, 0.481], ["C", 0.1667, 0.6667, 0.4675], ["C", 0.3333, 0.0, 0.4675], ["C", 0.1667, 0.1667, 0.4675], ["C", 0.3333, 0.5, 0.4675], ["C", 0.5, 0.8333, 0.4675], ["C", 0.5, 0.3333, 0.4675], ["C", 0.6667, 0.6667, 0.4675], ["C", 0.8333, 0.0, 0.4675], ["C", 0.6667, 0.1667, 0.4675], ["C", 0.8333, 0.5, 0.4675], ["C", 0.0, 0.8333, 0.4675], ["C", 0.0, 0.3333, 0.4675], ["Si", 0.1667, 0.6667, 0.4269], ["Si", 0.3333, 0.0, 0.4269], ["Si", 0.1667, 0.1667, 0.4269], ["Si", 0.3333, 0.5, 0.4269], ["Si", 0.5, 0.8333, 0.4269], ["Si", 0.5, 0.3333, 0.4269], ["Si", 0.6667, 0.6667, 0.4269], ["Si", 0.8333, 0.0, 0.4269], ["Si", 0.6667, 0.1667, 0.4269], ["Si", 0.8333, 0.5, 0.4269], ["Si", 0.0, 0.8333, 0.4269], ["Si", 0.0, 0.3333, 0.4269], ["C", 1.0, 0.5, 0.4135], ["C", 0.1667, 0.8333, 0.4135], ["C", 0.0, 0.0, 0.4135], ["C", 0.1667, 0.3333, 0.4135], ["C", 0.3333, 0.6667, 0.4135], ["C", 0.3333, 0.1667, 0.4135], ["C", 0.5, 0.5, 0.4135], ["C", 0.6667, 0.8333, 0.4135], ["C", 0.5, 1.0, 0.4135], ["C", 0.6667, 0.3333, 0.4135], ["C", 0.8333, 0.6667, 0.4135], ["C", 0.8333, 0.1667, 0.4135], ["Si", 1.0, 0.5, 0.3727], ["Si", 0.1667, 0.8333, 0.3727], ["Si", 0.0, 0.0, 0.3727], ["Si", 0.1667, 0.3333, 0.3727], ["Si", 0.3333, 0.6667, 0.3727], ["Si", 0.3333, 0.1667, 0.3727], ["Si", 0.5, 0.5, 0.3727], ["Si", 0.6667, 0.8333, 0.3727], ["Si", 0.5, 1.0, 0.3727], ["Si", 0.6667, 0.3333, 0.3727], ["Si", 0.8333, 0.6667, 0.3727], ["Si", 0.8333, 0.1667, 0.3727], ["C", 0.1667, 0.6667, 0.3592], ["C", 0.3333, 0.0, 0.3592], ["C", 0.1667, 0.1667, 0.3592], ["C", 0.3333, 0.5, 0.3592], ["C", 0.5, 0.8333, 0.3592], ["C", 0.5, 0.3333, 0.3592], ["C", 0.6667, 0.6667, 0.3592], ["C", 0.8333, 0.0, 0.3592], ["C", 0.6667, 0.1667, 0.3592], ["C", 0.8333, 0.5, 0.3592], ["C", 0.0, 0.8333, 0.3592], ["C", 0.0, 0.3333, 0.3592], ["H", 0.1667, 0.6667, 0.3362], ["H", 0.3333, 0.0, 0.3362], ["H", 0.1667, 0.1667, 0.3362], ["H", 0.3333, 0.5, 0.3362], ["H", 0.5, 0.8333, 0.3362], ["H", 0.5, 0.3333, 0.3362], ["H", 0.6667, 0.6667, 0.3362], ["H", 0.8333, 0.0, 0.3362], ["H", 0.6667, 0.1667, 0.3362], ["H", 0.8333, 0.5, 0.3362], ["H", 0.0, 0.8333, 0.3362], ["H", 0.0, 0.3333, 0.3362], ["Si", 0.002, 0.5019, 0.0013], ["Si", 0.1641, 0.8307, 0.9994], ["Si", 0.0023, 0.0045, 0.9995], ["Si", 0.1709, 0.3365, 0.0015], ["Si", 0.3322, 0.6695, 0.0003], ["Si", 0.3351, 0.1672, 0.9987], ["Si", 0.4977, 0.5036, 0.9985], ["Si", 0.6685, 0.8374, 0.0002], ["Si", 0.5033, 0.0014, 0.9986], ["Si", 0.6691, 0.3366, 0.9983], ["Si", 0.8317, 0.6661, 0.0007], ["Si", 0.8374, 0.1707, 0.0017], ["C", 0.1669, 0.6691, 0.0141], ["C", 0.3338, 0.9991, 0.0118], ["C", 0.1697, 0.1679, 0.0134], ["C", 0.335, 0.5039, 0.0138], ["C", 0.501, 0.8356, 0.0132], ["C", 0.5002, 0.336, 0.0117], ["C", 0.666, 0.6679, 0.0128], ["C", 0.8357, 0.002, 0.0138], ["C", 0.6675, 0.1688, 0.0128], ["C", 0.8338, 0.5012, 0.0136], ["C", 0.9995, 0.835, 0.0126], ["C", 0.0034, 0.3365, 0.0143], ["Si", 0.1667, 0.6674, 0.0544], ["Si", 0.3335, 0.9995, 0.0534], ["Si", 0.1674, 0.1666, 0.054], ["Si", 0.3339, 0.5007, 0.0542], ["Si", 0.5001, 0.8339, 0.0539], ["Si", 0.4997, 0.3338, 0.0533], ["Si", 0.6661, 0.6664, 0.0539], ["Si", 0.8338, 0.0, 0.0543], ["Si", 0.6663, 0.1668, 0.0537], ["Si", 0.833, 0.4998, 0.0541], ["Si", 0.9999, 0.8337, 0.0538], ["Si", 0.0006, 0.334, 0.0546], ["C", 0.1667, 0.5, 0.0676], ["C", 0.3333, 0.8333, 0.0676], ["C", 0.1667, 1.0, 0.0676], ["C", 0.3333, 0.3333, 0.0676], ["C", 0.5, 0.6667, 0.0676], ["C", 0.5, 0.1667, 0.0676], ["C", 0.6667, 0.5, 0.0676], ["C", 0.8333, 0.8333, 0.0676], ["C", 0.6667, 1.0, 0.0676], ["C", 0.8333, 0.3333, 0.0676], ["C", 0.0, 0.6667, 0.0676], ["C", 0.0, 0.1667, 0.0676], ["Si", 0.1667, 0.5, 0.1083], ["Si", 0.3333, 0.8333, 0.1083], ["Si", 0.1667, 1.0, 0.1083], ["Si", 0.3333, 0.3333, 0.1083], ["Si", 0.5, 0.6667, 0.1083], ["Si", 0.5, 0.1667, 0.1083], ["Si", 0.6667, 0.5, 0.1083], ["Si", 0.8333, 0.8333, 0.1083], ["Si", 0.6667, 1.0, 0.1083], ["Si", 0.8333, 0.3333, 0.1083], ["Si", 0.0, 0.6667, 0.1083], ["Si", 0.0, 0.1667, 0.1083], ["C", 0.1667, 0.6667, 0.1219], ["C", 0.3333, 0.0, 0.1219], ["C", 0.1667, 0.1667, 0.1219], ["C", 0.3333, 0.5, 0.1219], ["C", 0.5, 0.8333, 0.1219], ["C", 0.5, 0.3333, 0.1219], ["C", 0.6667, 0.6667, 0.1219], ["C", 0.8333, 0.0, 0.1219], ["C", 0.6667, 0.1667, 0.1219], ["C", 0.8333, 0.5, 0.1219], ["C", 0.0, 0.8333, 0.1219], ["C", 0.0, 0.3333, 0.1219], ["Si", 0.1667, 0.6667, 0.1624], ["Si", 0.3333, 0.0, 0.1624], ["Si", 0.1667, 0.1667, 0.1624], ["Si", 0.3333, 0.5, 0.1624], ["Si", 0.5, 0.8333, 0.1624], ["Si", 0.5, 0.3333, 0.1624], ["Si", 0.6667, 0.6667, 0.1624], ["Si", 0.8333, 0.0, 0.1624], ["Si", 0.6667, 0.1667, 0.1624], ["Si", 0.8333, 0.5, 0.1624], ["Si", 0.0, 0.8333, 0.1624], ["Si", 0.0, 0.3333, 0.1624], ["C", 1.0, 0.5, 0.1759], ["C", 0.1667, 0.8333, 0.1759], ["C", 0.0, 0.0, 0.1759], ["C", 0.1667, 0.3333, 0.1759], ["C", 0.3333, 0.6667, 0.1759], ["C", 0.3333, 0.1667, 0.1759], ["C", 0.5, 0.5, 0.1759], ["C", 0.6667, 0.8333, 0.1759], ["C", 0.5, 1.0, 0.1759], ["C", 0.6667, 0.3333, 0.1759], ["C", 0.8333, 0.6667, 0.1759], ["C", 0.8333, 0.1667, 0.1759], ["Si", 1.0, 0.5, 0.2166], ["Si", 0.1667, 0.8333, 0.2166], ["Si", 0.0, 0.0, 0.2166], ["Si", 0.1667, 0.3333, 0.2166], ["Si", 0.3333, 0.6667, 0.2166], ["Si", 0.3333, 0.1667, 0.2166], ["Si", 0.5, 0.5, 0.2166], ["Si", 0.6667, 0.8333, 0.2166], ["Si", 0.5, 1.0, 0.2166], ["Si", 0.6667, 0.3333, 0.2166], ["Si", 0.8333, 0.6667, 0.2166], ["Si", 0.8333, 0.1667, 0.2166], ["C", 0.1667, 0.6667, 0.2301], ["C", 0.3333, 0.0, 0.2301], ["C", 0.1667, 0.1667, 0.2301], ["C", 0.3333, 0.5, 0.2301], ["C", 0.5, 0.8333, 0.2301], ["C", 0.5, 0.3333, 0.2301], ["C", 0.6667, 0.6667, 0.2301], ["C", 0.8333, 0.0, 0.2301], ["C", 0.6667, 0.1667, 0.2301], ["C", 0.8333, 0.5, 0.2301], ["C", 0.0, 0.8333, 0.2301], ["C", 0.0, 0.3333, 0.2301], ["H", 0.1667, 0.6667, 0.2532], ["H", 0.3333, 0.0, 0.2532], ["H", 0.1667, 0.1667, 0.2532], ["H", 0.3333, 0.5, 0.2532], ["H", 0.5, 0.8333, 0.2532], ["H", 0.5, 0.3333, 0.2532], ["H", 0.6667, 0.6667, 0.2532], ["H", 0.8333, 0.0, 0.2532], ["H", 0.6667, 0.1667, 0.2532], ["H", 0.8333, 0.5, 0.2532], ["H", 0.0, 0.8333, 0.2532], ["H", 0.0, 0.3333, 0.2532], ["O", 0.833, 0.1745, 0.6238], ["Zr", 0.6752, 0.9742, 0.7654], ["O", 0.6085, 0.848, 0.6766], ["Zn", 0.5029, 0.8408, 0.6419], ["O", 0.7079, 0.7305, 0.9056], ["O", 0.3779, 0.4552, 0.8993], ["Zr", 0.8137, 0.8446, 0.6579], ["Zn", 0.9986, 0.4107, 0.8875], ["O", 0.983, 0.8135, 0.676], ["Zn", 0.3258, 0.4872, 0.6421], ["Zr", 0.7036, 0.4853, 0.7072], ["O", 0.674, 0.8445, 0.965], ["Zn", 0.6689, 0.6835, 0.9447], ["Zn", 0.2277, 0.2852, 0.8792], ["O", 0.3228, 0.6704, 0.9654], ["O", 0.7684, 0.1163, 0.8405], ["O", 0.0134, 0.8075, 0.9137], ["Zn", 0.3766, 0.8484, 0.9349], ["Zr", 0.1598, 0.4989, 0.7044], ["Zn", 0.0963, 0.0098, 0.8345], ["O", 0.3337, 0.1579, 0.6246], ["O", 0.3133, 0.446, 0.6828], ["O", 0.4864, 0.0471, 0.8476], ["Zn", 0.3948, 0.5347, 0.7531], ["O", 0.1455, 0.1344, 0.8], ["Zn", 0.5155, 0.6546, 0.8862], ["O", 0.1794, 0.3398, 0.9663], ["O", 0.4922, 0.4228, 0.7354], ["O", 0.675, 0.8333, 0.6238], ["Zr", 0.959, 0.6225, 0.9394], ["O", 0.6661, 0.181, 0.6747], ["Zr", 0.06, 0.1611, 0.7628], ["O", 0.8251, 0.0962, 0.9136], ["Zn", 0.3394, 0.2833, 0.8135], ["O", 0.8256, 0.6597, 0.9643], ["O", 0.833, 0.6694, 0.6262], ["O", 0.7474, 0.5953, 0.8598], ["O", 0.8727, 0.1729, 0.7408], ["O", 0.012, 0.7898, 0.8406], ["O", 0.2031, 0.3623, 0.7366], ["O", 0.9246, 0.543, 0.7857], ["O", 0.6661, 0.6312, 0.6809], ["O", 0.2475, 0.1203, 0.6779], ["O", 0.705, 0.171, 0.785], ["O", 0.0124, 0.3043, 0.7879], ["Zr", 0.8644, 0.6057, 0.822], ["Zr", 0.8802, 0.3534, 0.7623], ["Zn", 0.5941, 0.0035, 0.6948], ["O", 0.5898, 0.7326, 0.7621], ["Zr", 0.1733, 0.9975, 0.9345], ["O", 0.852, 0.173, 0.9668], ["Zr", 0.0305, 0.6829, 0.654], ["O", 0.0043, 0.5108, 0.9661], ["Zn", 0.6526, 0.4969, 0.6458], ["O", 0.3341, 0.1544, 0.9629], ["O", 0.513, 0.0028, 0.9624], ["O", 0.6617, 0.3277, 0.6261], ["O", 0.904, 0.506, 0.9027], ["O", 0.7412, 0.6687, 0.8014], ["O", 0.3429, 0.6635, 0.6253], ["O", 0.3303, 0.9873, 0.9137], ["Zn", 0.6877, 0.0132, 0.9448], ["Zn", 0.9697, 0.2543, 0.8259], ["O", 0.1593, 0.1091, 0.7312], ["O", 0.9828, 0.9836, 0.6249], ["Zn", 0.5666, 0.9211, 0.8431], ["O", 0.9114, 0.0182, 0.6801], ["O", 0.5192, 0.2848, 0.8028], ["O", 0.4969, 0.4959, 0.6244], ["O", 0.9314, 0.97, 0.8611], ["Zn", 0.7882, 0.7584, 0.7601], ["O", 0.7903, 0.3941, 0.8402], ["Zr", 0.4504, 0.1312, 0.659], ["O", 0.1588, 0.8216, 0.6243], ["Zr", 0.5571, 0.6794, 0.8066], ["O", 0.8322, 0.4953, 0.6738], ["O", 0.1358, 0.1391, 0.9128], ["O", 0.4904, 0.5207, 0.9627], ["Zr", 0.0111, 0.196, 0.9376], ["O", 0.2798, 0.1746, 0.8532], ["O", 0.7094, 0.3518, 0.7398], ["Zn", 0.1479, 0.1387, 0.6442], ["O", 0.3898, 0.9632, 0.6842], ["O", 0.1592, 0.648, 0.6795], ["O", 0.4927, 0.0036, 0.6254], ["O", 0.5474, 0.9609, 0.7346], ["O", 0.0174, 0.0212, 0.9639], ["Zn", 0.5635, 0.3453, 0.7649], ["O", 0.1664, 0.316, 0.625], ["Zn", 0.0126, 0.6704, 0.7474], ["Zr", 0.8794, 0.7844, 0.8794], ["O", 0.4022, 0.7106, 0.9133], ["O", 0.9861, 0.498, 0.6253], ["O", 0.8289, 0.6526, 0.7339], ["Zr", 0.6384, 0.2038, 0.8231], ["O", 0.0239, 0.4978, 0.7345], ["Zn", 0.9056, 0.153, 0.7023], ["O", 0.5623, 0.8784, 0.8017], ["O", 0.3625, 0.6557, 0.7216], ["O", 0.1719, 0.8378, 0.7334], ["O", 0.0506, 0.2997, 0.8637], ["O", 0.5482, 0.7348, 0.8488], ["Zn", 0.3391, 0.8364, 0.7206], ["O", 0.6761, 0.3449, 0.9636], ["O", 0.3957, 0.4836, 0.797], ["O", 0.1464, 0.8184, 0.9632], ["O", 0.8695, 0.9636, 0.7679], ["O", 0.5141, 0.3235, 0.6841], ["O", 0.9927, 0.3312, 0.6812], ["Zn", 0.5218, 0.2326, 0.9384], ["Zr", 0.3186, 0.2882, 0.7074], ["Zn", 0.8598, 0.0927, 0.8739], ["O", 0.1057, 0.3984, 0.9199], ["Zn", 0.7113, 0.4218, 0.8804], ["O", 0.5547, 0.2685, 0.8987], ["Zr", 0.8407, 0.3155, 0.6523], ["Zn", 0.5094, 0.662, 0.6955], ["Zr", 0.3168, 0.5168, 0.9352], ["Zn", 0.3998, 0.1113, 0.8768], ["Zn", 0.1244, 0.9426, 0.7051]]}, "definitions": "The barrier for holes is the channel's valence edge less the insulator's, and that for electrons is the insulator's conduction edge less the channel's. By our own rule, the glass's valence edge passes over one filled level for every 20 anions, which in oxides usually puts it 0.2 to 0.7 eV under the highest, and with nitrogen can put it further. Its conduction edge passes over up to as many empty levels that are spread over fewer than ten atoms.", "run_times": ["r²SCAN and HSE06 on the channel's crystal (8 atoms): 8 s on 16 vCPUs (Intel Xeon).", "melt, quench and vibrations of the glass with PET-MAD, 6 runs (120 atoms): 1,782 to 2,508 s each on 4 vCPUs (AMD EPYC).", "r²SCAN relaxation of the glass in the DFT code, 6 runs (120 atoms): 256 to 1,045 s each on 16 vCPUs (Intel Xeon).", "levels of the glass in the DFT code, once with HSE06 and twice with dielectric-dependent PBE0, 6 runs (120 atoms): 547 to 1,359 s each on 16 vCPUs (Intel Xeon).", "melt and quench of the insulator on the channel with PET-MAD, 10 runs (288 atoms): 636 to 2,735 s each on 16 vCPUs (AMD EPYC, Intel Xeon).", "r²SCAN relaxation of the stack in the DFT code, 10 runs (384 atoms): 266 to 591 s each on 16 vCPUs (Intel Xeon)."]}